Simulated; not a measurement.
{"formula": "Ca2Mn3O8", "space_group": "C2/m", "property": "relaxed structure and formation energy", "method": {"name": "r²SCAN+U (U = 1.7 eV on Mn)", "program": "dft", "known_error": "On oxides and halides with a U in our tests, it missed measured formation enthalpies by 0.03 eV per atom and volumes by 1% on average. Its competing phases and elements may have used any of our builds. Put on one zero, their energies agreed within 0.13 meV per atom in nine of ten, but about one magnetic run in fifty ended in another state."}, "notes": ["A learned potential took the relaxation's first steps, and DFT finished it. No distortion of lower symmetry was looked for, except any that an order of spins or orbitals brings, so the crystal may be unstable against one.", "The hull is built from a list of measured and predicted phases of these elements, in the same method. Most of those were relaxed by a learned potential and then loosely by DFT, which in a few left the potential's cell as it was.", "The energies of the metals with a U, and of O₂, F₂ and Cl₂, each have a shift that is fitted to measured formation enthalpies.", "A label such as Mn1 counts that element's sites, in the structure's order.", "The formation energy is relative to fcc Ca, Mn's fitted energy and O₂'s fitted energy.", "In our tests on oxides, the gap in r²SCAN with a U missed measured ones by 0.5 eV on average, and was about as often too wide as too narrow.", "r²SCAN+U can choose the wrong magnetic order, or give one to a crystal that really has none."], "caution": "Some of these results are doubtful; see the notes after them.", "structure": {"cell": {"a": 11.019, "b": 5.841, "c": 4.948, "beta": 109.65}, "sites": [["Ca", "4i", 0.2758, 0, 0.8347], ["Mn", "2a", 0, 0, 0], ["Mn", "4h", 0, 0.2588, 0.5], ["O", "4i", 0.0965, 0, 0.4023], ["O", "4i", 0.3973, 0, 0.5421], ["O", "8j", 0.1004, 0.2223, 0.8912]], "relaxed_in": "r²SCAN+U (U = 1.7 eV on Mn)", "before_relaxation": {"source": "a measured one from the Crystallography Open Database", "space_group": "C2/m", "cell": {"a": 11.014, "b": 5.851, "c": 4.942, "beta": 109.73}, "sites": [["Ca", "4i", 0.2756, 0, 0.8341], ["Mn", "2a", 0, 0, 0], ["Mn", "4h", 0, 0.2591, 0.5], ["O", "4i", 0.0973, 0, 0.402], ["O", "4i", 0.3961, 0, 0.5374], ["O", "8j", 0.1006, 0.2216, 0.8917]]}}, "values": {"formation_energy_eV_per_atom": -2.432, "energy_above_hull_meV_per_atom": 0, "band_gap_eV": 2.04, "gap_is_direct": false, "least_direct_gap_eV": 2.15, "density_g_per_cm3": 4.13, "volume_Å3_per_atom": 11.53, "magnetic_order": "ferromagnetic", "kind_of_order_is_decided_in_this_method": false, "net_moment_μB_per_formula_unit": 9.0, "dimensions_of_bonding": 3, "is_polar": false, "nearest_neighbours_Å": {"Mn–O": 1.86, "Ca–O": 2.26}, "neighbours": {"Ca": "6 O at 2.26 to 2.42 Å [CaO₆ trigonal prism]", "Mn1": "6 O (4 at 1.90 and 2 at 1.92 Å) [MnO₆ octahedron, angles 83 to 97°]", "Mn2": "6 O (2 at 1.86, 2 at 1.89 and 2 at 2.00 Å) [MnO₆ octahedron, angles 81 to 99°]", "O1": "3 Mn (1 at 1.92 and 2 at 2.00 Å) and 1 Ca at 2.37 Å", "O2": "2 Mn at 1.86 Å (98° apart) and 1 Ca at 2.28 Å", "O3": "2 Mn at 1.89 and 1.90 Å (100° apart) and 2 Ca at 2.26 and 2.42 Å"}, "shortest_distances_of_other_pairs_Å": {"Mn–Mn": 2.82, "Ca–Mn": 3.3, "Ca–Ca": 3.49}, "lowest_mixture_of_other_formulas": [{"formula": "CaMnO3", "space_group": "Pnma", "share_of_atoms": 0.769, "formation_energy_eV_per_atom": -2.542, "structure_is_from": "the Materials Project"}, {"formula": "MnO2", "space_group": "P4_2/mnm", "share_of_atoms": 0.231, "formation_energy_eV_per_atom": -1.836, "structure_is_from": "the Materials Project"}], "energy_above_that_mixture_meV_per_atom": -53}, "measured": ["Measured at an unlisted temperature: a = 11.014 Å, b = 5.851 Å, c = 4.942 Å and β = 109.73° (Ansell et al., Acta Crystallographica B 38, 1795, 1982; COD 2106826). The relaxed volume is 0.1% larger. In the measured cell, the relaxed fractional coordinates put every atom within 0.03 Å of its measured place.", "The measured magnetic order is antiferromagnetic, in a canted up-up-down-down pattern, at 4 K, by neutron diffraction, on a powder (Vera Stimpson et al., 2018).", "The measured ordered moment of its Mn atoms is 2.5 ± 0.2 μB, the larger of two Mn sites' moments, at 4 K, by neutron diffraction, on a powder (Vera Stimpson et al., 2018).", "The measured Néel temperature is about 58 K, from the magnetic susceptibility, on a polycrystal (Vera Stimpson et al., 2018).", "The measured Weiss temperature is −150.5 K, by magnetic susceptibility, on a polycrystal (Vera Stimpson et al., 2018).", "A real order can be non-collinear, or repeat over a longer distance than any of the few arrangements that are calculated.", "An ordered moment that is measured by neutrons includes the orbital part, and in an antiferromagnet is lowered by zero-point fluctuations of the spins, while a calculated one is the spin within a sphere.", "Measured: volume 11.53 Å³/atom (diffraction)."], "notes_on_the_results": {"notes": ["Through its 6 O, Ca shares edges with 2 Ca and 3 Mn, and corners with 7 Mn. Through its 6 O, Mn1 shares edges with 2 Ca and 4 Mn, and corners with 6 Ca. Through its 6 O, Mn2 shares edges with 2 Ca and 4 Mn, and corners with 4 Ca.", "Learned potentials relaxed some other structures of this formula and put them higher, and DFT didn't calculate them. The nearest is in space group P6_3mc, and is estimated to lie about 120 meV per atom higher.", "The relaxed crystal is itself among the listed phases, one from the Materials Project, and the Materials Project or the COD lists a sample in its space group.", "The magnetic order is undecided, since the lowest states are too close to rank with confidence.", "The gap depends on the order: in r²SCAN+U and on the same k-points, another state, with opposed spins and no net moment, has a gap that is 0.08 eV wider.", "Occupations of the d shells' natural orbitals, out of 1 for each spin, with U = 1.7 eV on Mn: Mn1, majority 0.99 × 3, 0.51, 0.48 and minority 0.33, 0.32, 0.14, 0.11, 0.10; Mn2, majority 0.99 × 3, 0.49 × 2 and minority 0.32 × 2, 0.15, 0.13, 0.10.", "The band gap is indirect, from a point near k = (0.01, 0.63, 0) to a point near k = (0.02, 0.46, −0.32). Both edges of the gap belong to the majority spin. The least direct gap within one spin lies at a point near k = (0.06, 0.47, −0.13). Here k is in the reciprocal axes of the conventional cell."]}, "run_times": {"relaxation_and_ground_state": ["r²SCAN+U single point, 12 runs (spin-polarised): from 3 s (13 atoms, 60 k-points) to 34 s (26 atoms, 192 k-points) on 16 vCPUs (AMD EPYC), summing to 2.5 min.", "r²SCAN+U single point, 10 runs: from 10 s (13 atoms, 60 k-points, spin-polarised, light settings) to 74 s (13 atoms, 384 k-points, spin-polarised) on 4 vCPUs, summing to 3.6 min.", "r²SCAN+U relaxation (13 atoms, 60 k-points, spin-polarised, 6 steps): 18 s on 4 vCPUs (AMD EPYC 9R45).", "r²SCAN+U relaxation (26 atoms, 32 k-points, spin-polarised, 5 steps): 15 s on 16 vCPUs (AMD EPYC).", "r²SCAN+U single point with band energies, 2 runs (13 atoms, 384 k-points, spin-polarised): 27 s (bands at 53 k-points) and 52 s (bands at 116 k-points) on 4 vCPUs.", "r²SCAN+U single point with band energies (13 atoms, 384 k-points, bands at 60 k-points, spin-polarised): 22 s on 16 vCPUs (AMD EPYC).", "Together these used 71 vCPU-minutes."]}}